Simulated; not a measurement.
{"formula": "Ca2RuO4", "space_group": "Cmce", "property": "plasma frequency and Fermi velocity", "method": {"name": "r²SCAN", "program": "The DFT code and BoltzTraP2 26.3.1", "known_error": "In our tests on 28 metals, its plasma frequencies missed the measured ones by 13% in the median and were mostly too high, most of all in the magnets Fe and FeSn, at 1.7 and 2.6 times the measured."}, "notes": ["BoltzTraP2 interpolated the bands from 1428 irreducible k-points. The sums over the Fermi surface are at 300 K, without spin–orbit coupling. The plasma frequency is Drude's, unscreened. All electrons are taken to have one mean free path λ, which isn't calculated. Correlations that make electrons heavier are left out.", "These are the figures of the magnetic order that is given, and can change much with that order.", "The remaining notes are on the crystal's structure and ground state.", "A real form can lie above another if it is made at high pressure or temperature. DFT can also misrank two forms, as r²SCAN puts rutile above anatase, and hcp Co above bcc.", "Without a U, r²SCAN can turn an insulating oxide or halide with moments into a metal.", "r²SCAN can give a metal moments that are too large, or that the real one lacks, and can choose the wrong order."], "caution": "Some of these results are doubtful; see the notes after them.", "values": {"plasma_frequency_eV": 2.56, "rms_fermi_velocity_1e5_m_per_s": 4.23, "resistivity_times_mean_free_path_1e-16_ohm_m2": 33.0, "lowest_plasma_frequency_eV": 0.4, "highest_plasma_frequency_eV": 3.13, "resistivity_times_mean_free_path_along_best_axis_1e-16_ohm_m2": 22.1, "resistivity_times_mean_free_path_along_worst_axis_1e-16_ohm_m2": null, "spin_polarisation_of_current_percent": -100}, "structure": {"cell": {"a": 12.458, "b": 5.284, "c": 5.285}, "sites": [["Ca", "8d", 0.3471, 0, 0], ["Ru", "4a", 0, 0, 0], ["O", "8d", 0.1653, 0, 0], ["O", "8f", 0, 0.1836, 0.3162]], "relaxed_in": "r²SCAN", "starting_structure": "a calculated one from the Materials Project"}, "ground_state": {"method": "r²SCAN", "program": "dft", "energy_above_hull_meV_per_atom": 29, "magnetic_order": "ferromagnetic", "kind_of_order_is_decided_in_this_method": false}, "notes_on_the_results": {"notes": ["The plasma frequency is 3.13 eV along c, 3.10 along b and 0.40 along a, with a root mean square of 2.56.", "The resistivity times λ is 22.1 × 10⁻¹⁶ Ω m² along c, 22.3 along b and 1100 along a, with a harmonic mean of 33.0. A product of over 999 isn't given as a value, since it is only rough, and the k-mesh's noise can make it far too low.", "The mean plasma frequency is 0.00 eV for the majority spin and 2.56 eV for the minority spin, which add in squares. In these sums the two spins have 0.00 and 0.17 states per eV and atom. With one relaxation time, the current's spin polarisation is 100%, in favour of the minority spin.", "The remaining notes are on the crystal's structure and ground state.", "Another structure of this formula, a measured one (COD 1526044) in space group Pbca, lies 9 meV per atom below the crystal.", "The magnetic order is undecided, since the lowest states are too close to rank with confidence.", "The ground state leaves out spin–orbit coupling, which is strong on Ru, and can change or remove the moments, and with them the order and any gap."]}, "run_times": {"this_property": ["r²SCAN single point with band energies, 8 runs (14 atoms, 768 k-points, spin-polarised): from 35 s (bands at 320 k-points) to 2.0 min (bands at 522 k-points) on 16 vCPUs, summing to 9.4 min.", "BoltzTraP2, band interpolation and Boltzmann transport, 4 runs (14 atoms, 7 bands): from 3 s (80 irreducible k-points) to 11 s (1,428 irreducible k-points) on 4 vCPUs (Intel Xeon), summing to 22 s.", "Together these used 2.5 vCPU-hours."]}}